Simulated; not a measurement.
{"formula": "Y4Mg3", "space_group": "I4/mmm", "property": "magnetic ground state among collinear orders", "method": {"name": "r²SCAN", "program": "dft", "known_error": "On metals with no moment on V to Ni or in an f shell in our tests, it told rightly whether a magnet has a net moment or is an antiferromagnet in 4 of 7, gave moments to 7 of 18 that have no magnetic order, and made weak magnets' moments several times too large. Its competing phases and elements may have used any of our builds. Put on one zero, their energies agreed within 0.13 meV per atom in nine of ten, but about one magnetic run in fifty ended in another state."}, "notes": ["The moments are spins alone, and a site's is that within a sphere whose radius is about 0.4 of its atom's shortest bond.", "A label such as Y1 counts that element's sites, in the structure's order.", "r²SCAN can give a metal moments that are too large, or that the real one lacks, and can choose the wrong order."], "caution": "Some of these results are doubtful; see the notes after them.", "values": {"magnetic_order": "ferromagnetic", "kind_of_order_is_decided_in_this_method": false, "net_moment_μB_per_formula_unit": 2.59, "magnetisation_T": 0.15, "site_moments_μB": {"Y1": 0.37, "Y2": 0.29}, "spin_polarisation_at_fermi_level_percent": -41, "list_of_orders": [{"order": "parallel spins", "energy_meV_per_magnetic_atom": 0}, {"order": "spins opposed in none of the Y1–Y2 pairs at 3.56 Å, none of the Y2–Y2 pairs at 4.18 Å and all of the Y1–Y1 pairs at 6.61 Å", "energy_meV_per_magnetic_atom": 5.6}, {"order": "spins opposed in none of the Y1–Y2 pairs at 3.56 Å, all of the Y2–Y2 pairs at 4.18 Å and none of the Y1–Y1 pairs at 6.61 Å", "energy_meV_per_magnetic_atom": 7.6}]}, "structure": {"cell": {"a": 3.615, "c": 31.073}, "sites": [["Y", "4e", 0, 0, 0.1493], ["Y", "4e", 0, 0, 0.4306], ["Mg", "2a", 0, 0, 0], ["Mg", "4e", 0, 0, 0.2778]], "relaxed_in": "r²SCAN", "starting_structure": "a calculated one from the Alexandria database"}, "ground_state": {"method": "r²SCAN", "program": "dft", "energy_above_hull_meV_per_atom": 48}, "notes_on_the_results": {"notes": ["By their coarse meshes of k-points, the list's energies can be several meV off.", "The polarisation is averaged over about 0.1 eV, and is negative since it favours the minority spin.", "The magnetic order is undecided, since the lowest states are too close to rank with confidence. One of them has opposed spins and no net moment, and the values are for another.", "This is the lowest state found from 13 collinear starts. The list's distances and energies, per Y, are from rougher runs with fewer k-points, on the structure to which parallel spins first relaxed. With the two compared states relaxed and with the full k-points, the best other state lies 1.1 meV per Y higher. The list leaves out further states, from +8.3 up."]}}